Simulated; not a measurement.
{"formula": "ThRh3", "space_group": "Pm-3m", "property": "relaxed structure and ground state", "method": {"name": "LDA", "program": "dft", "in_general": "The crystal is relaxed with density functional theory in a plane-wave PAW code, using LDA, the local density approximation, with spin. DFT starts from a learned potential's guess (PET-MAD or PET-OMat) where that lies near the starting structure, and from the starting structure too where the guess goes far. A few collinear magnetic orders are tried wherever a moment survives, and the relaxation keeps the starting symmetry unless such an order lowers it. All this is at 0 K, for perfectly ordered crystals, without zero-point energy, spin–orbit coupling, a Hubbard U or long-range dispersion forces.", "caveats": ["Its PAW files were made for PBE, and in tests two programs' LDA formation energies typically differed by 0.01 eV per atom, and by 0.02 in oxides."]}, "notes": ["Thorium has no stable isotope, so this crystal is radioactive."], "values": {"volume_Å3_per_atom": 16.48, "density_g_per_cm3": 13.63, "formation_energy_eV_per_atom": -0.683, "band_gap_eV": 0.0, "magnetic_order": "none"}, "structure": {"cell": {"a": 4.039}, "sites": [["Th", "1a", 0, 0, 0], ["Rh", "3c", 0, 0.5, 0.5]], "relaxed_in": "LDA", "starting_structure": "a measured one from the Crystallography Open Database", "before_relaxation": {"space_group": "Pm-3m", "cell": {"a": 4.146}, "sites": [["Th", "1a", 0, 0, 0], ["Rh", "3c", 0, 0.5, 0.5]]}}, "measured": ["Measured at an unlisted temperature: a = 4.146 Å (Murabayashi and Kleykamp, Journal of the Less-Common Metals 39, 235, 1975; COD 1522560). The relaxed volume is 7.5% smaller."], "notes_on_the_results": {"notes": ["Relaxed ThRh₃: space group Pm-3m, 4 atoms in the primitive cell, 16.48 Å³ per atom, 13.63 g/cm³", "Neighbours: Th has 12 Rh at 2.86 Å [cuboctahedron]. Rh has 4 Th at 2.86 Å and 8 Rh at 2.86 Å [cuboctahedron].", "Formation energy: −0.683 eV per atom, from fcc Th (space group Fm-3m) and fcc Rh (space group Fm-3m).", "Magnetism: no moments. No lower state came from starting with parallel spins.", "Band gap (LDA): none, so it is a metal. The density of states at the Fermi level, averaged over about 0.1 eV, is 0.76 per eV per atom."]}, "run_times": {"this_calculation": ["LDA single point, 4 runs (4 atoms): from 4 s (128 k-points, spin-polarised) to 5 s (500 k-points, spin-polarised, light settings) on 4 vCPUs (AMD EPYC), summing to 17 s.", "LDA relaxation, 2 runs (4 atoms): 4 s (9×9×9 k-mesh, 5 steps) and 14 s (3,456 k-points, 4 steps) on 4 vCPUs (AMD EPYC).", "LDA single point with band energies (4 atoms, 686 k-points, bands at 140 k-points): 7 s on 4 vCPUs (AMD EPYC).", "Together these used 2.8 vCPU-minutes."]}}